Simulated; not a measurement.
{"formula": "InCrAsO6", "space_group": "P4_2nm", "property": "electric field gradients and quadrupole couplings", "method": {"name": "r²SCAN+U (U = 1 eV on Cr)", "program": "dft", "known_error": "In our tests on 74 crystals, none a known magnet or with a U, 83 quadrupole couplings lay typically 10% from the measured ones, but small ones can be far off, and in four salts with nearly degenerate d orbitals Fe's Mössbauer splittings were mostly 1.6 to 3 times too large."}, "notes": ["The gradients are for atoms at rest. Vzz is the tensor's principal value of largest size. A coupling is the size of eQVzz/h, for the isotope's tabulated quadrupole moment Q (Stone, IAEA, INDC(NDS)-0833, 2021). A site's number counts its element's sites in the structure's order.", "Spin–orbit coupling is left out, which can move the gradients at and beside In. In our tests it moved some heavy elements' by next to nothing, and Bi's in Bi₂Se₃ by over half.", "The gradients are those of the magnetic state, whose order, uneven filling of the orbitals or slight distortion can give a site a gradient or an asymmetry that the structure's symmetry forbids. Where it makes a site's atoms differ, the largest is given. An NQR line leaves out the hyperfine field of that order, which would split it.", "The remaining notes are on the crystal's structure and ground state.", "r²SCAN+U can choose the wrong magnetic order, or give one to a crystal that really has none."], "caution": "Some of these results are doubtful; see the notes after them.", "structure": {"cell": {"a": 4.548, "c": 9.026}, "sites": [["In", "2a", 0, 0, 0], ["Cr", "2a", 0, 0, 0.3306], ["As", "2a", 0, 0, 0.6638], ["O", "4c", 0.1767, 0.1767, 0.5041], ["O", "4c", 0.2036, 0.2036, 0.8133], ["O", "4c", 0.2166, 0.2166, 0.1777]], "relaxed_in": "r²SCAN+U (U = 1 eV on Cr)", "starting_structure": "a calculated one from the Alexandria database"}, "values": {"sites": {"In": {"Vzz_1e21_V_per_m2": 5.8, "asymmetry": 0.62, "isotope": "115In", "quadrupole_coupling_size_MHz": 108, "highest_NQR_line_MHz": 17.5}, "Cr": {"Vzz_1e21_V_per_m2": -8.47, "asymmetry": 0.27, "isotope": "53Cr", "quadrupole_coupling_size_MHz": 30.7, "highest_NQR_line_MHz": 15.5}, "As": {"Vzz_1e21_V_per_m2": 1.67, "asymmetry": 0.89, "Vzz_axis": "at right angles to c", "isotope": "75As", "quadrupole_coupling_size_MHz": 12.6, "highest_NQR_line_MHz": 7.08}, "O1": {"Vzz_1e21_V_per_m2": -9.93, "asymmetry": 0.93, "isotope": "17O", "quadrupole_coupling_size_MHz": 6.15, "highest_NQR_line_MHz": 1.64}, "O2": {"Vzz_1e21_V_per_m2": 9.97, "asymmetry": 0.62, "isotope": "17O", "quadrupole_coupling_size_MHz": 6.17, "highest_NQR_line_MHz": 1.74}, "O3": {"Vzz_1e21_V_per_m2": 12.3, "asymmetry": 0.77, "isotope": "17O", "quadrupole_coupling_size_MHz": 7.59, "highest_NQR_line_MHz": 2.09}}}, "ground_state": {"method": "r²SCAN+U", "program": "dft", "energy_above_hull_meV_per_atom": 127, "magnetic_order": "ferromagnetic"}, "notes_on_the_results": {"notes": ["By Löwdin's projections, As's p orbital along the axis of Vzz holds 0.66 electrons, and the two across it 0.66 each on average. These counts move charge from anions to cations, so they compare only between sites with like neighbours, and to about 0.03 electron. In our tests an imbalance of under 0.2 electron followed the gradient poorly.", "Where the asymmetry is near 1, Vzz's sign and axis say little.", "The remaining notes are on the crystal's structure and ground state.", "The electrons with a U may settle in several states, and this is the lowest that a search found in this cell.", "In our tests on oxides of tetravalent or pentavalent Cr, so narrow a gap in r²SCAN with a U was typically a quarter of HSE06's. So it may be several times too narrow, though the only one that we could set against measurement was too wide."]}, "run_times": {"this_property": ["r²SCAN+U single point with electric field gradients (18 atoms, 256 k-points, spin-polarised): 23 s on 16 vCPUs (AMD EPYC).", "r²SCAN+U single point (18 atoms, 256 k-points, spin-polarised): 25 s on 16 vCPUs (AMD EPYC).", "Together these used 13 vCPU-minutes."]}}